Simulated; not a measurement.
{"formula": "BaPd2SnSb", "space_group": "P4/nmm", "property": "orbital make-up of the electronic states", "method": {"name": "r²SCAN, with Löwdin's projections of the states", "program": "our DFT code", "known_error": "In our tests on 61 crystals, our DFT code and VASP agreed within 0.05 eV on a centre and 1 point on a share nine times in ten, but another choice of orbitals often changes a share by 10 to 60% of itself, and typically moves a centre by 0.1 eV, or by 0.3 for an early metal's d and 0.7 for a metal's p."}, "notes": ["Our DFT code projects the states on free atoms' orbitals, made orthogonal by Löwdin's method, and our own script averages over energy, so counts and shares are approximate.", "A shell's centre is the mean energy of the middle 80% of its filled states, over all its element's atoms, and its marks are the means around their 10% and 90% points. Its count includes its share of the bonds, so a formally empty shell has one too.", "Energies are from the Fermi level, and states are counted down to −12 eV, or −17 for Ba 5p, Sn 5s, Sn 5p, Sb 5s and Sb 5p. A shell may have gaps between its marks, so its centre is a mean and needn't be a level. Weight in a distant band can pull a mark far out, and the centre too.", "Densities of states are of both spins, and are converged to about 5%, except beside narrow peaks and in dips. Those at the Fermi level are averaged over about 0.1 eV, so beside a steep edge they take in its tail.", "The rest of the states lies in shells that aren't named, such as most elements' outer s, or in no orbital, as between the atoms. Most metals' empty p shells aren't projected on, so their neighbours' counts and shares take in part of that weight.", "The empty d shell of Ba is projected on for the shares, and not for the counts.", "The d shell of Ba is wide enough to take in part of the neighbours' states, so its weight at the Fermi level can be too high.", "These states are calculated without spin–orbit coupling, which would split Ba 5p, Sb 5p and Sn 5p."], "values": {"filled_shells": {"Ba 5p": {"electrons_per_atom": 6.0, "centre_eV": -13.36, "lower_mark_eV": -13.5, "upper_mark_eV": -12.5}, "Pd 4d": {"electrons_per_atom": 9.4, "centre_eV": -3.1, "lower_mark_eV": -4.3, "upper_mark_eV": -1.7}, "Sn 5s": {"electrons_per_atom": 1.5, "centre_eV": -7.29, "lower_mark_eV": -9.2, "upper_mark_eV": -2.0}, "Sn 5p": {"electrons_per_atom": 2.9, "centre_eV": -2.64, "lower_mark_eV": null, "upper_mark_eV": -0.4}, "Sb 5s": {"electrons_per_atom": 1.7, "centre_eV": -9.59, "lower_mark_eV": -10.3, "upper_mark_eV": -4.8}, "Sb 5p": {"electrons_per_atom": 3.8, "centre_eV": -2.96, "lower_mark_eV": -4.8, "upper_mark_eV": -0.4}}, "states_at_the_fermi_level_per_eV_per_atom": 0.5, "mean_states_per_eV_per_atom_in_ranges_from_the_fermi_level": {"−1.5 to 0 eV": 0.6, "−0.3 to 0 eV": 0.53, "0 to 0.3 eV": 0.47, "0 to 1.5 eV": 0.38}, "shares_at_the_fermi_level_percent": {"Sb 5p": 27, "Pd 4d": 25, "Ba 5d": 20, "Sn 5p": 18, "Sn 5s": 3, "Sb 5s": 1, "the rest": 6}, "states_at_the_fermi_level_per_eV_per_atom_of_its_element": {"Ba 5d": 0.49, "Pd 4d": 0.31, "Sn 5s": 0.071, "Sn 5p": 0.44, "Sb 5s": 0.03, "Sb 5p": 0.66}}, "structure": {"origin_choice": 2, "cell": {"a": 4.712, "c": 10.969}, "sites": [["Ba", "2c", 0.25, 0.25, 0.2434], ["Pd", "2a", 0.75, 0.25, 0], ["Pd", "2c", 0.25, 0.25, 0.6275], ["Sn", "2b", 0.75, 0.25, 0.5], ["Sb", "2c", 0.25, 0.25, 0.8767]], "relaxed_in": "r²SCAN", "starting_structure": "a calculated one from the Open Quantum Materials Database"}, "ground_state": {"method": "r²SCAN", "program": "our DFT code", "energy_above_hull_meV_per_atom": 0, "magnetic_order": "none"}, "notes_on_the_results": {"notes": ["Part of Sn 5p lies far down, among the s bands, which pull its lower mark down to −6.4 eV, so that isn't given as a value.", "Within 1.5 eV of the Fermi level the density of states, per eV and atom and averaged over about 0.1 eV, is highest (0.78) at −1.00 eV. It stays above half of that from −1.28 to +0.58 eV. Within 1.5 eV of the Fermi level it is lowest (0.22) at the upper end of that range."]}, "run_times": {"this_property": ["Our DFT code, r²SCAN single point with density of states, 2 runs (10 atoms, 256 k-points, 1,176-point k-mesh for the density of states): 22 to 29 s each on 16 vCPUs (AMD EPYC).", "Of these, the runs added for the analysis of the shells (methods run: r²SCAN) used 5.9 vCPU-minutes.", "Of these, the runs added for the analysis of the Fermi level (methods run: r²SCAN) used 7.7 vCPU-minutes.", "A calculation may also rest on runs that weren't added for it."]}}